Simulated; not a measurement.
{"formula": "MoNiP2", "space_group": "Pnma", "property": "orbital make-up of the electronic states", "method": {"name": "r²SCAN, with Löwdin's projections of the states", "program": "our DFT code", "known_error": "In our tests on 61 crystals, our DFT code and VASP agreed within 0.05 eV on a centre and 1 point on a share nine times in ten, but another choice of orbitals often changes a share by 10 to 60% of itself, and typically moves a centre by 0.1 eV, or by 0.3 for an early metal's d and 0.7 for a metal's p."}, "notes": ["Our DFT code projects the states on free atoms' orbitals, made orthogonal by Löwdin's method, and our own script averages over energy, so counts and shares are approximate.", "A shell's centre is the mean energy of the middle 80% of its filled states, over all its element's atoms, and its marks are the means around their 10% and 90% points. Its count includes its share of the bonds, so a formally empty shell has one too.", "Energies are from the Fermi level, and states are counted down to −12 eV, or −17 for Mo 4d and P 3p. A shell may have gaps between its marks, so its centre is a mean and needn't be a level. Weight in a distant band can pull a mark far out, and the centre too.", "Densities of states are of both spins, and are converged to about 5%, except beside narrow peaks and in dips. Those at the Fermi level are averaged over about 0.1 eV, so beside a steep edge they take in its tail.", "The rest of the states lies in shells that aren't named, such as most elements' outer s, or in no orbital, as between the atoms. Most metals' empty p shells aren't projected on, so their neighbours' counts and shares take in part of that weight."], "caution": "The crystal's structure or ground state is in some doubt; see the notes after the results.", "values": {"filled_shells": {"Mo 4d": {"electrons_per_atom": 5.5, "centre_eV": -3.77, "lower_mark_eV": -8.6, "upper_mark_eV": -1.0}, "Ni 3d": {"electrons_per_atom": 8.8, "centre_eV": -3.06, "lower_mark_eV": -5.3, "upper_mark_eV": -1.5}, "P 3p": {"electrons_per_atom": 3.5, "centre_eV": -5.24, "lower_mark_eV": -8.1, "upper_mark_eV": -2.1}}, "states_at_the_fermi_level_per_eV_per_atom": 0.37, "mean_states_per_eV_per_atom_in_ranges_from_the_fermi_level": {"−1.5 to 0 eV": 0.36, "−0.3 to 0 eV": 0.37, "0 to 0.3 eV": 0.39, "0 to 1.5 eV": 0.57}, "shares_at_the_fermi_level_percent": {"Mo 4d": 36, "Ni 3d": 29, "P 3p": 25, "the rest": 10}, "states_at_the_fermi_level_per_eV_per_atom_of_its_element": {"Mo 4d": 0.54, "Ni 3d": 0.43, "P 3p": 0.19}}, "structure": {"cell": {"a": 5.468, "b": 3.216, "c": 11.863}, "sites": [["Mo", "4c", 0.0136, 0.25, 0.167], ["Ni", "4c", 0.0218, 0.25, 0.4135], ["P", "4c", 0.1431, 0.25, 0.6934], ["P", "4c", 0.1951, 0.25, 0.9659]], "relaxed_in": "r²SCAN", "starting_structure": "a calculated one from the Alexandria database"}, "ground_state": {"method": "r²SCAN", "program": "our DFT code", "energy_above_hull_meV_per_atom": 91, "magnetic_order": "none"}, "notes_on_the_results": {"notes": ["Within 1.5 eV of the Fermi level the density of states, per eV and atom and averaged over about 0.1 eV, is highest (0.81) at the upper end of that range. Within 1.5 eV of the Fermi level it is lowest (0.28) at −0.85 eV.", "The remaining notes are on the crystal's structure and ground state.", "The crystal lies 91 meV per atom above another structure of this formula, one from the Materials Project in space group P6_3/mmc."]}, "run_times": {"this_property": ["Our DFT code, r²SCAN single point with density of states (16 atoms, 231 k-points, 1,440-point k-mesh for the density of states): 44 s on 16 vCPUs (Intel Xeon)."]}}